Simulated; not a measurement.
{"material": "amorphous La₀.₈Si₀.₂O₁.₆ on monolayer WS₂", "family": "amorphous insulators on monolayer channels", "design": {"channel": "WS2", "host": "La", "guest": "Si", "share": 0.2, "nitrogen": 0}, "what": "one cell of amorphous La₀.₈Si₀.₂O₁.₆", "formula": "La28O56Si7", "method": "Quenched from the melt with the learned potential PET-MAD, which also gave the vibrations, and relaxed with its cell in r²SCAN (our DFT code). The gap with vibrations is from one snapshot, so its difference from the gap at rest is noisy. A gap is at Γ. It passes over one filled level for every 20 anions, and up to as many empty ones that are spread over fewer than ten atoms. The optical permittivity is from r²SCAN in VASP.", "check_against_measurements": {"summary": "This method failed its check, against 20 barriers for holes by photoemission on MoS₂ and WS₂ of one or more layers. A change of insulator was 1.31 eV off (root mean square), where 0.5 was allowed and predicting no change gives 1.28. The values were 1.0 eV off, and the worst, one each of TiO₂ and ZnO, 2.5 eV. Three changes of channel on silica were 0.95 eV off, against 0.57. Six conduction edges by internal photoemission were from 0.4 eV too low to 1.4 eV too high. These figures are from before hydrogen was tethered to the anions in the melt. The channel's gap, which the barrier for electrons subtracts, is unchecked, as are the density, the permittivity and the bonds.", "properties": {}}, "caveats": ["By our own rule, a cell is partly crystallised if its cations' strongest Bragg peak is over half a perfect crystal's. Glassy ones have 0.15 to 0.4 of it, and some lie between.", "The hybrid's gaps of these glasses can miss those of real films by about 2 eV either way. Silica's is 9.9 eV against a measured 8.9 (Afanas'ev and Stesmans, 2000)."], "quench_ps": 13.8, "partly_crystallised": false, "density_g_cm3": 5.686, "optical_permittivity_zz": 3.852, "gap_ev": {"r2scan": 4.043, "hse06": 5.084, "dielectric_dependent_pbe0": 5.912, "dielectric_dependent_pbe0_with_vibrations": 5.811}, "cations": {"La": {"anions_around": 6.964, "median_bond_angstrom": 2.509}, "Si": {"anions_around": 4.0, "median_bond_angstrom": 1.634}}, "largest_force_left_ev_angstrom": 0.022, "structure_from_learned_potential": {"lattice_angstrom": [[11.308, 0.0, 0.0], [0.0, 11.308, 0.0], [0.0, 0.0, 11.308]], "sites_fractional": [["La", 0.2821, 0.2486, 0.2674], ["O", 0.8384, 0.0405, 0.0496], ["O", 0.7657, 0.4239, 0.1694], ["La", 0.8358, 0.2221, 0.9189], ["Si", 0.6353, 0.6015, 0.8451], ["O", 0.2063, 0.1772, 0.998], ["La", 0.5154, 0.7374, 0.1109], ["O", 0.96, 0.2821, 0.0689], ["O", 0.0517, 0.6197, 0.5602], ["O", 0.1667, 0.5908, 0.8119], ["O", 0.424, 0.7406, 0.3389], ["La", 0.0894, 0.0298, 0.4178], ["O", 0.1411, 0.5379, 0.0807], ["O", 0.3584, 0.3356, 0.9203], ["Si", 0.3458, 0.2034, 0.9778], ["La", 0.5643, 0.3783, 0.119], ["O", 0.4668, 0.3862, 0.6385], ["La", 0.1965, 0.0106, 0.8198], ["La", 0.2103, 0.7581, 0.6294], ["O", 0.6757, 0.8636, 0.1373], ["O", 0.7396, 0.5724, 0.7456], ["La", 0.5433, 0.2672, 0.7953], ["O", 0.9917, 0.9137, 0.2612], ["O", 0.0892, 0.1705, 0.2748], ["O", 0.9412, 0.4372, 0.8606], ["O", 0.4759, 0.8922, 0.9958], ["O", 0.5024, 0.2915, 0.3237], ["La", 0.0944, 0.4275, 0.5082], ["La", 0.3297, 0.2217, 0.5894], ["La", 0.9601, 0.6163, 0.7605], ["La", 0.4823, 0.908, 0.7883], ["Si", 0.0057, 0.166, 0.6733], ["O", 0.5857, 0.0632, 0.3893], ["O", 0.7881, 0.7687, 0.4096], ["La", 0.0369, 0.0703, 0.1018], ["O", 0.2174, 0.8337, 0.3843], ["O", 0.5812, 0.8935, 0.588], ["La", 0.7411, 0.5775, 0.3102], ["La", 0.8889, 0.2783, 0.2846], ["La", 0.1332, 0.3667, 0.8861], ["O", 0.2855, 0.8175, 0.8271], ["O", 0.3179, 0.9387, 0.6281], ["O", 0.5612, 0.4847, 0.885], ["La", 0.6983, 0.0768, 0.5914], ["O", 0.9577, 0.279, 0.6023], ["O", 0.0269, 0.182, 0.8149], ["O", 0.6839, 0.6714, 0.9615], ["O", 0.8354, 0.824, 0.7029], ["La", 0.4231, 0.9408, 0.4566], ["La", 0.8079, 0.8532, 0.9535], ["O", 0.8789, 0.0956, 0.3969], ["O", 0.6424, 0.2439, 0.9757], ["O", 0.6919, 0.2552, 0.4551], ["O", 0.9094, 0.6481, 0.2121], ["O", 0.8794, 0.4423, 0.4246], ["O", 0.2071, 0.3641, 0.6955], ["La", 0.5937, 0.0496, 0.0524], ["Si", 0.288, 0.7467, 0.2923], ["La", 0.7597, 0.3971, 0.5865], ["La", 0.0039, 0.7279, 0.3672], ["O", 0.3969, 0.1108, 0.8781], ["O", 0.4206, 0.1925, 0.0999], ["O", 0.9548, 0.6959, 0.9439], ["O", 0.1024, 0.9319, 0.9764], ["O", 0.556, 0.555, 0.2252], ["O", 0.3468, 0.6162, 0.5762], ["O", 0.669, 0.9865, 0.8622], ["O", 0.0991, 0.4219, 0.2808], ["O", 0.6861, 0.1868, 0.2255], ["O", 0.9155, 0.0447, 0.6687], ["La", 0.7901, 0.9477, 0.2928], ["La", 0.1665, 0.7379, 0.9771], ["La", 0.6806, 0.7237, 0.5892], ["Si", 0.9492, 0.9001, 0.661], ["O", 0.5432, 0.6886, 0.7718], ["O", 0.7336, 0.2409, 0.7228], ["O", 0.3242, 0.4478, 0.2025], ["O", 0.2816, 0.3609, 0.4463], ["O", 0.3008, 0.1029, 0.4135], ["O", 0.0551, 0.8618, 0.7484], ["La", 0.4385, 0.5056, 0.4205], ["La", 0.9217, 0.514, 0.0631], ["O", 0.2934, 0.7728, 0.1527], ["La", 0.371, 0.5228, 0.7537], ["O", 0.1294, 0.1169, 0.6198], ["Si", 0.1929, 0.5046, 0.2108], ["Si", 0.6112, 0.2003, 0.3481], ["O", 0.6353, 0.5451, 0.4899], ["O", 0.5102, 0.1228, 0.6476], ["O", 0.2094, 0.6211, 0.3042], ["O", 0.9984, 0.8727, 0.5304]]}, "structure_after_r2scan": {"lattice_angstrom": [[11.533, -0.071, -0.017], [-0.071, 11.198, 0.153], [-0.017, 0.153, 11.267]], "sites_fractional": [["La", 0.2927, 0.2446, 0.2646], ["O", 0.8392, 0.0313, 0.0501], ["O", 0.766, 0.4283, 0.1681], ["La", 0.8396, 0.2272, 0.9161], ["Si", 0.6276, 0.6031, 0.8421], ["O", 0.2103, 0.1795, 0.998], ["La", 0.5044, 0.7394, 0.1152], ["O", 0.9606, 0.2807, 0.0726], ["O", 0.0432, 0.6216, 0.5684], ["O", 0.1587, 0.583, 0.8159], ["O", 0.4151, 0.7342, 0.3434], ["La", 0.0944, 0.0279, 0.4167], ["O", 0.1391, 0.5366, 0.0871], ["O", 0.357, 0.3438, 0.9156], ["Si", 0.3465, 0.2081, 0.9719], ["La", 0.5739, 0.3782, 0.1146], ["O", 0.4635, 0.3881, 0.6368], ["La", 0.1986, 0.0116, 0.8219], ["La", 0.2044, 0.7587, 0.6299], ["O", 0.6624, 0.8636, 0.1479], ["O", 0.7352, 0.5748, 0.7489], ["La", 0.5483, 0.2722, 0.7925], ["O", 0.9925, 0.9152, 0.2641], ["O", 0.1052, 0.1653, 0.2674], ["O", 0.9366, 0.432, 0.8629], ["O", 0.4707, 0.8979, 0.9948], ["O", 0.5105, 0.2902, 0.3211], ["La", 0.1172, 0.4383, 0.5185], ["La", 0.3332, 0.2115, 0.5923], ["La", 0.9533, 0.6165, 0.7635], ["La", 0.4803, 0.9045, 0.7861], ["Si", 0.0107, 0.1674, 0.6713], ["O", 0.5911, 0.0613, 0.394], ["O", 0.7895, 0.773, 0.4088], ["La", 0.0378, 0.0697, 0.1019], ["O", 0.2151, 0.832, 0.3889], ["O", 0.5802, 0.8898, 0.5888], ["La", 0.7367, 0.586, 0.3027], ["La", 0.9, 0.2862, 0.2923], ["La", 0.1311, 0.3669, 0.8863], ["O", 0.2841, 0.8118, 0.8274], ["O", 0.3228, 0.9403, 0.6277], ["O", 0.5593, 0.4831, 0.8885], ["La", 0.6976, 0.0751, 0.5987], ["O", 0.9677, 0.2844, 0.5986], ["O", 0.0281, 0.1798, 0.8146], ["O", 0.6685, 0.6821, 0.9548], ["O", 0.8362, 0.8274, 0.7041], ["La", 0.4267, 0.937, 0.4553], ["La", 0.8026, 0.8508, 0.9514], ["O", 0.8904, 0.102, 0.3892], ["O", 0.65, 0.2457, 0.9711], ["O", 0.6998, 0.2554, 0.4526], ["O", 0.9064, 0.653, 0.208], ["O", 0.8752, 0.4573, 0.4179], ["O", 0.2103, 0.3581, 0.6972], ["La", 0.5945, 0.0491, 0.0485], ["Si", 0.2807, 0.7437, 0.2979], ["La", 0.7687, 0.4017, 0.5796], ["La", 0.9969, 0.7259, 0.3697], ["O", 0.3919, 0.119, 0.8681], ["O", 0.4254, 0.1939, 0.0917], ["O", 0.9513, 0.6954, 0.9454], ["O", 0.1107, 0.9328, 0.9805], ["O", 0.5543, 0.5555, 0.2184], ["O", 0.3127, 0.5962, 0.5696], ["O", 0.6666, 0.9847, 0.858], ["O", 0.0957, 0.4169, 0.289], ["O", 0.6895, 0.1829, 0.2242], ["O", 0.9187, 0.0471, 0.6647], ["La", 0.7928, 0.9565, 0.2869], ["La", 0.1628, 0.7352, 0.9775], ["La", 0.6846, 0.7245, 0.5868], ["Si", 0.9516, 0.9015, 0.6626], ["O", 0.5353, 0.6829, 0.7605], ["O", 0.7356, 0.244, 0.7205], ["O", 0.319, 0.4518, 0.2123], ["O", 0.2884, 0.3519, 0.4465], ["O", 0.3078, 0.0978, 0.4134], ["O", 0.0545, 0.862, 0.7526], ["La", 0.439, 0.5012, 0.4216], ["La", 0.9268, 0.5114, 0.0686], ["O", 0.286, 0.7706, 0.1568], ["La", 0.3663, 0.5181, 0.7527], ["O", 0.1312, 0.1148, 0.6205], ["Si", 0.1886, 0.5025, 0.2191], ["Si", 0.618, 0.1995, 0.3475], ["O", 0.6347, 0.5484, 0.4869], ["O", 0.5156, 0.1229, 0.6497], ["O", 0.199, 0.6186, 0.3121], ["O", 0.0009, 0.8714, 0.5334]]}, "run_times": ["r²SCAN and HSE06 on the channel in our DFT code, 2 runs (3 to 12 atoms): 22 to 28 s each on 16 vCPUs (AMD EPYC, Intel Xeon).", "melt, quench and vibrations of the glass with PET-MAD, 6 runs (91 atoms): 763 to 1,144 s each on 4 vCPUs (Intel Xeon).", "r²SCAN relaxation of the glass in our DFT code, 6 runs (91 atoms): 180 to 575 s each on 16 vCPUs (AMD EPYC, Intel Xeon).", "levels of the glass in our DFT code, once with HSE06 and twice with dielectric-dependent PBE0, 6 runs (91 atoms): 192 to 446 s each on 16 vCPUs (AMD EPYC, Intel Xeon).", "melt and quench of the film with PET-MAD, 16 runs (116 atoms): 871 to 2,004 s each on 4 vCPUs (AMD EPYC, Intel Xeon).", "relaxation of the sheet on the film with PET-MAD and D3, 16 runs (152 atoms): 375 to 626 s each on 4 vCPUs (AMD EPYC).", "r²SCAN+rVV10 relaxation of the stack in our DFT code, 16 runs (152 atoms): 110 to 312 s each on 16 vCPUs (AMD EPYC, Intel Xeon)."]}